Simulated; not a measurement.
{"formula": "RbKGeSeS2", "space_group": "C2/m", "property": "band gap", "method": {"name": "HSE06, without phonons or spin–orbit coupling, but for the values that name the coupling", "program": "dft", "known_error": "In our tests on 150 semiconductors to which it gave 1 to 4 eV, HSE06 missed the measured gap by 0.3 eV on average, and was up to about 1 eV too narrow in ionic ones."}, "notes": ["Coordinates of k are in the reciprocal axes of the conventional cell."], "structure": {"cell": {"a": 13.592, "b": 6.854, "c": 9.684, "beta": 126.88}, "sites": [["Rb", "4i", 0.1873, 0, 0.8074], ["K", "4i", 0.4126, 0, 0.641], ["Ge", "4i", 0.1217, 0, 0.1884], ["Se", "4i", 0.3098, 0, 0.2391], ["S", "4g", 0, 0.2459, 0], ["S", "4i", 0.1195, 0, 0.409]], "relaxed_in": "r²SCAN+rVV10", "starting_structure": "a calculated one from the Open Quantum Materials Database"}, "values": {"band_gap_eV": 2.98, "gap_type": "indirect", "valence_top_at": "Γ", "conduction_bottom_at": "zone-boundary point k = (1, 0, −0.5)", "least_direct_gap_eV": 3.06, "least_direct_gap_at": "zone-boundary point k = (1, 0, −0.5)", "band_gap_with_spin_orbit_eV": 2.97}, "ground_state": {"method": "r²SCAN+rVV10", "program": "dft", "energy_above_hull_meV_per_atom": 5, "band_gap_eV": 2.26, "magnetic_order": "none"}, "notes_on_the_results": {"notes": ["The gap with spin–orbit coupling is HSE06's, less the 0.01 eV that the coupling takes from the gap in r²SCAN on this structure."]}, "run_times": {"this_property": ["HSE06 single point with band energies (12 atoms, 36 k-points, bands at 4 k-points): 41 s on 16 vCPUs (Intel Xeon).", "r²SCAN single point, 2 runs (12 atoms): 14 s (36 k-points) and 28 s (120 k-points) on 4 vCPUs (Intel Xeon).", "r²SCAN single point with band energies (12 atoms, 36 k-points, bands at 62 k-points): 12 s on 16 vCPUs (Intel Xeon).", "r²SCAN single point with band energies (12 atoms, 36 k-points, bands at 10 k-points): 17 s on 4 vCPUs (Intel Xeon).", "r²SCAN+SOC single point with band energies (12 atoms, 36 k-points, with a search for the band edges over many further k-points): 32 s on 16 vCPUs (Intel Xeon).", "Together these used 27 vCPU-minutes.", "Of these, the runs added for a study of the band edges with spin–orbit coupling (methods run: r²SCAN, r²SCAN+SOC) used 16 vCPU-minutes.", "A calculation may also rest on runs that weren't added for it."]}}